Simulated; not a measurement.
{"step": "chd* → cyclo[CH2CHCHCHCHCH]* + H*", "covered_by": "CO*, 8 in the cell, or 7.9 a nm²", "abbreviations": {"chd": "1,3-cyclohexadiene, C6H8"}, "face": "Ru(0001)", "about": "Part of a network of reactions for the thermal atomic layer deposition of Ru on itself. The slab was cut from the crystal at rev-vdW-DF2's lattice (a = 2.711, c = 4.276 Å), and is 6.4 Å thick, with its lowest 50% of atoms held. In rev-vdW-DF2's tests of this slab with Cl, CO and an adatom, a finer k-mesh than the energies' moved an energy of adsorption by up to 0.01 eV (0.5%), a wider cell (where the site was the same) by 0.01 eV (0.6%), and more held layers by 0.07 eV (3.3%), where the percentages are of those energies' mean size.", "method": "Plane-wave PAW DFT in our DFT code. rev-vdW-DF2 made the structures and vibrations, from starts that learned potentials proposed, and r²SCAN+rVV10, optB88-vdW and RPBE are single points on those structures. optB88-vdW is close kin to rev-vdW-DF2, so their agreement shows little. RPBE has no dispersion, so it binds large fragments too weakly, to the slab and to each other. A star marks what is adsorbed. Energies are electronic, with no zero-point energy unless they say so. PET-MAD ran with D3 dispersion. The slab is Ru64, with its lowest 32 atoms held, in a cell of 1.02 nm² by 22.5 Å, with a dipole correction. Its k-mesh is 2×2 shifted for structures and 3×3 shifted for energies, which are extrapolated from a Gaussian smearing of 0.2 eV. Each energy had a search for lower electronic states. rev-vdW-DF2's also tested for a magnet, and the other methods have spin only where it found one. In a bond or a structure the slab's atoms are marked (s) and the layer's (l), and z is from the slab's highest atom under the layer alone. Atoms count as bonded within 1.22 times the sum of their covalent radii plus 0.1 Å, and hollows of different stacking aren't told apart. Wavenumbers are with the slab held still, so by the reduced mass the stretch of a bond to one of its atoms is too low, by up to about half where that atom is much the lighter. The layer is held still too, so the stretch of a heavy atom's bond to one of its light atoms can be several times too low. The layer's copies are spectators, and whatever the equation names is added to them. Every structure has that same count, which stay whole on the slab but are arranged anew, and its energy is taken against the layer alone, as its own search arranged it, which needn't be the lowest way. What is added can squeeze the spectators into the rest of a small cell, which can cost more than on a wide face at this coverage. Only a metal atom that is added, bare or in a complex, may bond to spectators, and not if one of its ligands is their like. Any other bond to one counts as another species, and so as another step. Whether such a layer would form, or last at a process's temperature, isn't tested here. Each reactant and product is at its lowest found, in a cell of its own with the whole layer.", "the_layer_alone_in_rev-vdW-DF2": {"copies_by_their_bonds": {"C to 1 Ru": 8}}, "search": "The learned potential PET-MAD began 18 scans and 40 guesses with the bonds half made, tried tops in 64 further arrangements of the spectators, and refined the lowest. DFT tried 3 of its lowest paths, and a lower one may exist. Moves between sites, of the spectators too, are taken to be faster than the step.", "known_errors": ["Against 15 barriers of small molecules on Ru, Rh, Ir and NiAl, derived from measurements (three are those of functionals that match molecular beams, one of them RPBE), the mean absolute error was 0.41 eV (46% of the mean size) in rev-vdW-DF2, 0.50 (55%) in r²SCAN+rVV10, 0.35 (39%) in optB88-vdW and 0.16 (18%) in RPBE. On average rev-vdW-DF2 put the 7 from the gas 0.56 eV (77%) too low, the 5 splittings on the surface 0.29 eV (31%) too low and the 3 recombinations 0.28 eV (22%) too high. In rev-vdW-DF2, 29 differences between them of over 0.2 eV (0.87 on average) were 58% off, and 86% had the right sign. So rev-vdW-DF2 missed our pass mark (0.2 eV and 25%, with differences under 50% off and 85% right in sign). RPBE met it. Trends between faces are barely tested. No measured case had a halogen, a precursor or a large ligand, or was on Mo or a silicide.", "That check is of clean faces. Among spectators only two values were checked, water's binding among O on Ru and CO's barrier to burning among O on Rh (with 0.44 of a layer, against the measured 0.5), and the mean absolute error was 0.18 eV (20% of the mean size) in rev-vdW-DF2, 0.33 (37%) in r²SCAN+rVV10, 0.18 (21%) in optB88-vdW and 0.27 (30%) in RPBE. These are too few for a pass.", "A lower arrangement may exist. A fragment that is no step's reactant has seldom had such a start.", "Of 161 random states and tops on covered faces, a search twice as long from another seed found one lower by over 0.1 eV for 29 (18%), by 1.12 eV at most, and only a higher one for 25. It found one for 1 of the 2 that had none.", "In 14 random cases with no spin in the narrower cells, VASP's r²SCAN+rVV10 gave the saddles' heights over their two ends within 0.008 eV of this program's on average (1.0% of their mean size), and 0.04 eV at worst."], "outcome": "The top is a saddle that was converged on DFT's forces, with a negative curvature along its mode. DFT relaxations from its two sides gave the structures before and after it. Those could stop at 0.05 eV/Å, so either may be a shelf and no true minimum.", "top_above_the_reactants_eV": {"covered": {"rev-vdW-DF2": 0.04, "r²SCAN+rVV10": 0.04, "optB88-vdW": 0.06, "RPBE": 0.08, "range": "0.04 eV, of values near zero (0.02 eV without RPBE)"}, "clean": {"rev-vdW-DF2": 0.02, "r²SCAN+rVV10": 0.02, "optB88-vdW": 0.09, "RPBE": 0.1}}, "top_above_the_free_molecule_eV": {"covered": {"rev-vdW-DF2": -1.8, "r²SCAN+rVV10": -2.07, "optB88-vdW": -1.32, "RPBE": 1.54, "range": "3.61 eV, 215% of their mean size (0.75 eV without RPBE)", "signs": "differ, but only by RPBE's"}, "clean": {"rev-vdW-DF2": -2.46, "r²SCAN+rVV10": -2.87, "optB88-vdW": -2.2, "RPBE": -0.62}}, "rise_of_the_top_from_the_clean_face_eV": {"rev-vdW-DF2": 0.66, "r²SCAN+rVV10": 0.8, "optB88-vdW": 0.88, "RPBE": 2.16, "range": "1.50 eV, 133% of their mean size (0.22 eV without RPBE)", "signs": "agree"}, "rates": {"about": "By transition-state theory, at kT/h over the highest in free energy of the top and the two sides, with no tunnelling, diffusion or count of equivalent paths. Where two fragments meet, a constant is per site, and is to be multiplied by both coverages. The adsorbate's atoms vibrate harmonically on a rigid slab, with imaginary modes and those under 50 cm⁻¹ raised to that, which understates the entropy of what is loosely bound. They leave out the layer's own vibrations and the entropy of its arrangements. The products apart have no energy here, so no rise to them is counted.", "°C": [200, 300, 400], "forward": {"rev-vdW-DF2_zero_point_change_to_the_top_eV": -0.09, "rev-vdW-DF2_prefactor_over_the_top_at_300_°C_per_s": "7.6e+12", "log10_rate_constant_per_s": {"rev-vdW-DF2": [13.0, 13.1, 13.1], "r²SCAN+rVV10": [13.0, 13.1, 13.1], "optB88-vdW": [13.0, 13.1, 13.1], "RPBE": [12.9, 13.0, 13.0], "range": [0.1, 0.1, 0.1], "range_without_RPBE": [0.0, 0.0, 0.0]}}, "from_the_gas": {"about": "Of an ideal gas that is trapped at every collision, and then either leaves or takes this step, on 15 sites a nm². It assumes a free way to where the path begins, which may be a ready hole in the layer, so the real chance may be orders of magnitude lower.", "collisions_per_site_and_s_at_10_Pa": [9000.0, 8200.0, 7600.0], "log10_chance_per_collision_if_the_way_in_is_free": {"rev-vdW-DF2": [0.0, 0.0, 0.0], "r²SCAN+rVV10": [0.0, 0.0, 0.0], "optB88-vdW": [0.0, 0.0, 0.0], "RPBE": [-21.6, -18.8, -16.8], "range": [21.6, 18.8, 16.8], "range_without_RPBE": [0.0, 0.0, 0.0]}}}, "in_rev-vdW-DF2": {"apart": {"chd*": "C to 1 Ru (×5); H to 1 Ru", "H*": "H to 3 Ru"}, "along_the_path": {"before": {"eV_against_the_top_on_the_structures_mesh": -0.04, "parting_C7–H9_Å": 1.22, "bonded": "C to 1 Ru (×5); H to 1 Ru"}, "top": {"eV_against_the_top_on_the_structures_mesh": 0.0, "parting_C7–H9_Å": 1.44, "bonded": "C to 1 Ru (×5); H to 1 Ru"}, "after": {"eV_against_the_top_on_the_structures_mesh": -0.39, "parting_C7–H9_Å": 2.26, "bonded": "C to 1 Ru (×4); H to 3 Ru"}}, "at_the_top": {"bonds_to_the_slab_Å": {"C1–Ru(s)": [2.44], "C3–Ru(s)": [2.14], "C5–Ru(s)": [2.37], "C7–Ru(s)": [2.32], "H9–Ru(s)": [1.73], "C13–Ru(s)": [2.23]}, "own_bonds_Å": {"C1–C3": 1.44, "C3–C5": 1.45, "C5–C7": 1.45, "C7–C10": 1.51, "C1–C13": 1.43, "C10–C13": 1.51}, "bader_charge_e": -0.05, "bader_charges_e": {"C1": -0.13, "C3": -0.11, "C5": -0.14, "C7": -0.1, "C10": 0.05, "C13": -0.11}, "work_function_eV": {"the_layer_alone": 6.34, "with_it": 5.86}, "wavenumbers_cm-1": "726i 125 151 183 252 271 289 397 444 523 535 577 640 799 811 826 864 893 920 948 962 1011 1068 1108 1115 1134 1166 1264 1286 1344 1353 1376 1392 1431 1650 2869 2948 3030 3037 3074 3100 3168", "to_the_nearest_spectators_Å": ["H12–O(l) 2.07", "H8–O(l) 2.10", "H14–O(l) 2.15"], "structure_Å": "C1 0.00 0.00 1.97; H2 -0.97 0.48 2.17; C3 0.03 -1.44 2.02; H4 -0.77 -1.94 2.55; C5 1.33 -2.10 1.98; H6 1.33 -3.16 2.25; C7 2.53 -1.36 2.31; H8 3.30 -1.97 2.81; H9 3.47 -0.94 1.30; C10 2.28 -0.01 2.92; H11 1.93 -0.17 3.97; H12 3.21 0.57 3.01; C13 1.19 0.75 2.20; H14 1.05 1.77 2.55; Ru(s) 1.15 0.81 -0.02; Ru(s) -0.21 -1.53 -0.10; Ru(s) 2.50 -1.54 0.00; O(l) 3.89 2.48 2.63; O(l) 5.06 -3.08 2.53; O(l) 1.21 3.92 2.60"}}, "notes": ["In RPBE the reactant lies above the free molecule at this structure, so barriers and rates from that state mean little there."], "doubts": ["The barrier to getting through the layer from the gas has no estimate here, and may be what limits this step."], "run_times": ["a search for a fragment's layers with the learned potential PET-MAD (104 atoms): 2,716 s on 16 vCPUs (AMD EPYC).", "anneals by molecular dynamics, and relaxations with a learned potential, and not DFT (80 atoms): 136 s on one shared H100.", "relaxations with a learned potential, and not DFT (80 atoms): 2 s on one shared H100.", "rev-vdW-DF2 relaxation of a slab in our DFT code, 4 runs (80 atoms): 74 to 128 s each on 16 vCPUs (AMD EPYC).", "rev-vdW-DF2 single point on a slab in our DFT code, with a search for lower electronic states, 3 runs (80 to 94 atoms): 24 to 363 s each on 16 vCPUs (AMD EPYC, Intel Xeon).", "a search for a fragment's poses with the learned potential PET-MAD (78 atoms): 195 s on 16 vCPUs (AMD EPYC).", "a search for a step's saddles with the learned potential PET-MAD, 2 runs (78 to 94 atoms): 578 to 783 s each on 16 vCPUs (AMD EPYC).", "a search for a fragment's poses among spectators with the learned potential PET-MAD (94 atoms): 372 s on 16 vCPUs (Intel Xeon).", "rev-vdW-DF2 search for a saddle and its ends in our DFT code, with the learned potential PET-MAD choosing the steps (94 atoms): 1,142 s on 16 vCPUs (Intel Xeon).", "r²SCAN+rVV10 single point on a slab in our DFT code, with a search for lower electronic states, 2 runs (80 to 94 atoms): 116 to 179 s each on 16 vCPUs (AMD EPYC).", "optB88-vdW single point on a slab in our DFT code, with a search for lower electronic states, 2 runs (80 to 94 atoms): 41 to 152 s each on 16 vCPUs (AMD EPYC, Intel Xeon).", "RPBE single point on a slab in our DFT code, with a search for lower electronic states, 2 runs (80 to 94 atoms): 36 to 63 s each on 16 vCPUs (AMD EPYC, Intel Xeon).", "rev-vdW-DF2 force constants of an adsorbate by finite differences in our DFT code, 3 runs (94 atoms): 383 to 668 s each on 16 vCPUs (AMD EPYC, Intel Xeon)."]}